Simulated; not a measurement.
{"pair": "C–Xe", "atomic_numbers": [6, 54], "series": ["Short-range repulsion between C and another atom", "Short-range repulsion between Xe and another atom"], "about": "The energy of two neutral atoms as they're pushed together, over that of the separate atoms in the same method. It sets how an ion scatters and slows in plasma etching, sputtering and implantation. Each value is that of the lowest electronic state found with the nuclei at rest. A real collision can be too fast to stay in that state, and can eject electrons, and in a solid the neighbours change the last few eV.", "method": "All-electron calculations in PySCF, spin-unrestricted, with scalar relativity (spin-free X2C), Gaussian nuclei, density fitting and no spin–orbit coupling. The basis is Dyall's uncontracted all-electron triple-zeta one, to which we added even-tempered diffuse functions, and d and f functions in its gaps. It has no counterpoise correction. Of the functionals, r²SCAN is the main one, and only ωB97M-V has a term for dispersion.", "search": "At each distance r²SCAN searched the spins and the numbers of filled σ, π, δ and φ orbitals, in the like double-zeta basis, with real orbitals and the symmetry C2v. It moved one electron at a time, tried the neighbouring distances' configurations and orbitals, and tried opposite spins on the two atoms. The other methods ranked up to twelve of its configurations within 2 eV of its lowest, in that basis. Its own lowest few and each of theirs were then run in the triple-zeta basis, where each method gives its lowest. They all start from r²SCAN's orbitals, so they can miss a state that it puts higher or lacks, as where Hartree–Fock would part the two spins further, or slide into another of the same symmetry. No solution's stability was tested, so one may be a saddle point, and too high. For each free atom, up to eight within 2 eV were run in every method. A d-block atom was also run from every high-spin filling of its s and d orbitals, and of their hybrids. Under about 100 eV, Hartree–Fock then made a like search of its own for the pair, and gives the lower of its two results. MP2 and CCSD(T) weren't run on that search's states.", "correlated_methods": "CCSD(T) is unrestricted MP2 in the triple-zeta basis, plus the difference between CCSD(T) and MP2 in the double-zeta one, without its highest empty orbitals. For the pair it's the lowest over the configurations that are lowest in r²SCAN, ωB97M-V or MP2. A run with an amplitude over 0.6 has broken down, and isn't counted, for the pair or for an atom. CCSD(T) also needs the same Hartree–Fock determinant in both bases. So under 100 eV it isn't given where a jump in the difference between their MP2 correlation energies suggests otherwise, as at about 0.2% of points. MP2 and CCSD(T) correlate the outer 32 of the 60 electrons, and are given only at distances where a gap still lies between those and the rest. In MP2 tests of four heavy pairs that freeze shallow shells, that raised the repulsion by up to 4% at 20 to 110 eV, and by up to 16% at a few eV.", "formulas": "ZBL, Kr–C and Molière aren't calculations of this pair. They're the general screened Coulomb formulas that simulators of sputtering and implantation use, with the last two on Firsov's screening length, as in SDTrimSP's manual (Mutzke et al., report IPP 2019-02).", "numerical_checks": "A sample of 89 pairs was searched again, about twice as widely. Atoms with open d shells are the hardest to search, and there is one such atom in 39 of those pairs, and two in 14. Of the sample's 1845 distances, the second search was over 0.05 eV lower at 5 (at worst by 0.08 eV, for Mg–La at 2.2 Å, or 4% of its energy of 2.11 eV), and the first at 4 (at worst by 0.12 eV, for Br–Zr at 2 Å, or 7.1% of its energy of -1.67 eV). At 24 test geometries of 12 pairs, a much finer grid, exact integrals on the same density, and dropping fewer nearly dependent functions each moved r²SCAN's repulsion by at most 0.004 eV, and at most 0.7%.", "lab_check": "This sort of pair hasn't been checked against measurements, which we have only for pairs of noble gases. Pairs of noble gases missed our check against 26 curves of 14 pairs, which were fitted to the scattering of fast beams between 1954 and 1974, and mostly come from one review (Leonas, Sov. Phys. Usp. 15, 266 (1973)). At the middles of those curves, from 0.4 to 78 eV, r²SCAN's closest approach is off by a mean 5.4% (the mark was 5%, the signed mean is +3.7% and the worst 13%), CCSD(T)'s by 5.4% and the ZBL formula's by 9.7%. In its changes between pairs, of a mean 0.61 Å, r²SCAN is off by 21% (the mark was a third), with the right sign in 219 of the 222 over 0.1 Å.", "free_atoms_in_r²SCAN": {"C": {"spin": 2, "highest_filled_level_eV": -6.57}, "Xe": {"spin": 0, "highest_filled_level_eV": -8.59}}, "energies_eV": [{"distance_Å": 0.15, "r²SCAN": 10569.6, "LDA": 10556.0, "PBE0": 10567.6, "ωB97M-V": 10570.6, "Hartree–Fock": 10585.1, "MP2": 10573.6, "CCSD(T)": 10575.4, "ZBL": 10688.5, "Kr–C": 10372.0, "Molière": 9958.4}, {"distance_Å": 0.2, "r²SCAN": 6125.3, "LDA": 6113.5, "PBE0": 6124.0, "ωB97M-V": 6126.4, "Hartree–Fock": 6139.0, "MP2": 6129.5, "CCSD(T)": 6131.0, "ZBL": 6128.3, "Kr–C": 5954.6, "Molière": 5771.2}, {"distance_Å": 0.25, "r²SCAN": 3799.4, "LDA": 3789.5, "PBE0": 3798.5, "ωB97M-V": 3800.2, "Hartree–Fock": 3810.8, "MP2": 3801.9, "CCSD(T)": 3803.3, "ZBL": 3816.8, "Kr–C": 3730.2, "Molière": 3685.2}, {"distance_Å": 0.3, "r²SCAN": 2505.3, "LDA": 2496.2, "PBE0": 2504.8, "ωB97M-V": 2506.3, "Hartree–Fock": 2516.4, "MP2": 2507.1, "CCSD(T)": 2508.6, "ZBL": 2513.4, "Kr–C": 2472.2, "Molière": 2512.2}, {"distance_Å": 0.35, "r²SCAN": 1748.4, "LDA": 1739.5, "PBE0": 1748.0, "ωB97M-V": 1749.6, "Hartree–Fock": 1759.0, "MP2": 1750.1, "CCSD(T)": 1751.7, "ZBL": 1724.7, "Kr–C": 1705.0, "Molière": 1792.9}, {"distance_Å": 0.4, "r²SCAN": 1270.8, "LDA": 1263.1, "PBE0": 1270.4, "ωB97M-V": 1272.1, "Hartree–Fock": 1280.3, "MP2": 1273.1, "CCSD(T)": 1274.0, "ZBL": 1222.2, "Kr–C": 1211.8, "Molière": 1322.3}, {"distance_Å": 0.45, "r²SCAN": 942.9, "LDA": 935.8, "PBE0": 942.7, "ωB97M-V": 944.4, "Hartree–Fock": 952.0, "MP2": 945.5, "CCSD(T)": 946.3, "ZBL": 889.0, "Kr–C": 882.2, "Molière": 999.0}, {"distance_Å": 0.5, "r²SCAN": 706.8, "LDA": 700.3, "PBE0": 706.6, "ωB97M-V": 708.2, "Hartree–Fock": 715.0, "MP2": 709.1, "CCSD(T)": 710.0, "ZBL": 660.6, "Kr–C": 655.1, "Molière": 768.5}, {"distance_Å": 0.6, "r²SCAN": 409.6, "LDA": 404.0, "PBE0": 409.5, "ωB97M-V": 410.6, "Hartree–Fock": 417.2, "MP2": 411.1, "CCSD(T)": 412.0, "ZBL": 383.8, "Kr–C": 378.9, "Molière": 472.4}, {"distance_Å": 0.7, "r²SCAN": 250.1, "LDA": 245.7, "PBE0": 250.0, "ωB97M-V": 250.8, "Hartree–Fock": 256.6, "MP2": 251.3, "CCSD(T)": 251.9, "ZBL": 234.8, "Kr–C": 230.5, "Molière": 300.6}, {"distance_Å": 0.8, "r²SCAN": 161.9, "LDA": 158.3, "PBE0": 161.7, "ωB97M-V": 162.3, "Hartree–Fock": 167.0, "MP2": 162.7, "CCSD(T)": 163.2, "ZBL": 149.3, "Kr–C": 145.7, "Molière": 195.8}, {"distance_Å": 0.9, "r²SCAN": 108.0, "LDA": 105.2, "PBE0": 107.9, "ωB97M-V": 108.7, "Hartree–Fock": 112.3, "MP2": 108.6, "CCSD(T)": 109.2, "ZBL": 97.77, "Kr–C": 94.9, "Molière": 129.7}, {"distance_Å": 1.0, "r²SCAN": 71.61, "LDA": 68.98, "PBE0": 71.4, "ωB97M-V": 72.02, "Hartree–Fock": 75.42, "MP2": 71.67, "CCSD(T)": 72.31, "ZBL": 65.57, "Kr–C": 63.25, "Molière": 87.04}, {"distance_Å": 1.1, "r²SCAN": 46.64, "LDA": 44.42, "PBE0": 46.44, "ωB97M-V": 46.97, "Hartree–Fock": 49.87, "MP2": 46.64, "CCSD(T)": 47.17, "ZBL": 44.87, "Kr–C": 42.92, "Molière": 59.01}, {"distance_Å": 1.2, "r²SCAN": 29.98, "LDA": 28.12, "PBE0": 29.82, "ωB97M-V": 30.28, "Hartree–Fock": 32.77, "MP2": 30.01, "CCSD(T)": 30.43, "ZBL": 31.24, "Kr–C": 29.54, "Molière": 40.34}, {"distance_Å": 1.3, "r²SCAN": 19.08, "LDA": 17.52, "PBE0": 18.96, "ωB97M-V": 19.39, "Hartree–Fock": 21.54, "MP2": 19.16, "CCSD(T)": 19.5, "ZBL": 22.08, "Kr–C": 20.57, "Molière": 27.78}, {"distance_Å": 1.4, "r²SCAN": 12.04, "LDA": 10.72, "PBE0": 11.96, "ωB97M-V": 12.37, "Hartree–Fock": 14.25, "MP2": 12.19, "CCSD(T)": 12.46, "ZBL": 15.83, "Kr–C": 14.44, "Molière": 19.24}, {"distance_Å": 1.5, "r²SCAN": 7.52, "LDA": 6.375, "PBE0": 7.461, "ωB97M-V": 7.868, "Hartree–Fock": 9.551, "MP2": 7.727, "CCSD(T)": 7.951, "ZBL": 11.5, "Kr–C": 10.22, "Molière": 13.39}, {"distance_Å": 1.6, "r²SCAN": 4.62, "LDA": 3.61, "PBE0": 4.585, "ωB97M-V": 4.991, "Hartree–Fock": 6.517, "MP2": 4.882, "CCSD(T)": 5.068, "ZBL": 8.454, "Kr–C": 7.274, "Molière": 9.364}, {"distance_Å": 1.8, "r²SCAN": 1.575, "LDA": 0.753, "PBE0": 1.575, "ωB97M-V": 1.962, "Hartree–Fock": 3.254, "MP2": 1.907, "CCSD(T)": 2.041, "ZBL": 4.719, "Kr–C": 3.738, "Molière": 4.631}, {"distance_Å": 2.0, "r²SCAN": 0.335, "LDA": -0.346, "PBE0": 0.364, "ωB97M-V": 0.703, "Hartree–Fock": 1.775, "MP2": 0.706, "CCSD(T)": 0.788, "ZBL": 2.735, "Kr–C": 1.949, "Molière": 2.319}, {"distance_Å": 2.2, "r²SCAN": -0.143, "LDA": -0.701, "PBE0": -0.092, "ωB97M-V": 0.178, "Hartree–Fock": 1.016, "MP2": 0.23, "CCSD(T)": 0.269, "ZBL": 1.637, "Kr–C": 1.028, "Molière": 1.173}, {"distance_Å": 2.4, "r²SCAN": -0.287, "LDA": -0.736, "PBE0": -0.227, "ωB97M-V": -0.028, "Hartree–Fock": 0.588, "MP2": 0.04, "CCSD(T)": 0.059, "ZBL": 1.006, "Kr–C": 0.547, "Molière": 0.598}], "closest_approach": {"about": "The turning point of a head-on collision with that energy in the centre-of-mass frame, by interpolating each method's energies.", "values": [{"energy_eV": 1, "distance_Å": {"r²SCAN": 1.871, "LDA": 1.772, "PBE0": 1.872, "ωB97M-V": 1.935, "Hartree–Fock": 2.206, "MP2": 1.932, "CCSD(T)": 1.951, "ZBL": 2.402, "Kr–C": 2.209, "Molière": 2.247}, "formulas'_errors_in_%_of_r²SCAN's_distance": {"ZBL": 28.4, "Kr–C": 18.1, "Molière": 20.1}, "of_the_methods_but_Hartree–Fock": {"spread_in_%_of_r²SCAN's_distance": 9.6, "against_ZBL": "all stop the atoms closer together"}}, {"energy_eV": 3, "distance_Å": {"r²SCAN": 1.684, "LDA": 1.63, "PBE0": 1.683, "ωB97M-V": 1.71, "Hartree–Fock": 1.825, "MP2": 1.704, "CCSD(T)": 1.716, "ZBL": 1.965, "Kr–C": 1.867, "Molière": 1.925}, "formulas'_errors_in_%_of_r²SCAN's_distance": {"ZBL": 16.7, "Kr–C": 10.9, "Molière": 14.3}, "of_the_methods_but_Hartree–Fock": {"spread_in_%_of_r²SCAN's_distance": 5.1, "against_ZBL": "all stop the atoms closer together"}}, {"energy_eV": 10, "distance_Å": {"r²SCAN": 1.44, "LDA": 1.414, "PBE0": 1.438, "ωB97M-V": 1.447, "Hartree–Fock": 1.488, "MP2": 1.443, "CCSD(T)": 1.449, "ZBL": 1.545, "Kr–C": 1.506, "Molière": 1.582}, "formulas'_errors_in_%_of_r²SCAN's_distance": {"ZBL": 7.3, "Kr–C": 4.6, "Molière": 9.8}, "of_the_methods_but_Hartree–Fock": {"spread_in_%_of_r²SCAN's_distance": 2.4, "against_ZBL": "all stop the atoms closer together"}}, {"energy_eV": 30, "distance_Å": {"r²SCAN": 1.2, "LDA": 1.186, "PBE0": 1.199, "ωB97M-V": 1.202, "Hartree–Fock": 1.221, "MP2": 1.2, "CCSD(T)": 1.203, "ZBL": 1.211, "Kr–C": 1.196, "Molière": 1.279}, "formulas'_errors_in_%_of_r²SCAN's_distance": {"ZBL": 1.0, "Kr–C": -0.3, "Molière": 6.6}, "of_the_methods_but_Hartree–Fock": {"spread_in_%_of_r²SCAN's_distance": 1.4, "against_ZBL": "all stop the atoms closer together"}}, {"energy_eV": 100, "distance_Å": {"r²SCAN": 0.919, "LDA": 0.912, "PBE0": 0.919, "ωB97M-V": 0.92, "Hartree–Fock": 0.929, "MP2": 0.92, "CCSD(T)": 0.922, "ZBL": 0.895, "Kr–C": 0.887, "Molière": 0.965}, "formulas'_errors_in_%_of_r²SCAN's_distance": {"ZBL": -2.7, "Kr–C": -3.4, "Molière": 5.0}, "of_the_methods_but_Hartree–Fock": {"spread_in_%_of_r²SCAN's_distance": 1.0, "against_ZBL": "all stop the atoms farther apart"}}, {"energy_eV": 300, "distance_Å": {"r²SCAN": 0.662, "LDA": 0.658, "PBE0": 0.662, "ωB97M-V": 0.662, "Hartree–Fock": 0.667, "MP2": 0.663, "CCSD(T)": 0.663, "ZBL": 0.649, "Kr–C": 0.646, "Molière": 0.7}, "formulas'_errors_in_%_of_r²SCAN's_distance": {"ZBL": -1.9, "Kr–C": -2.4, "Molière": 5.8}, "of_the_methods_but_Hartree–Fock": {"spread_in_%_of_r²SCAN's_distance": 0.7, "against_ZBL": "all stop the atoms farther apart"}}, {"energy_eV": 1000, "distance_Å": {"r²SCAN": 0.44, "LDA": 0.4388, "PBE0": 0.4399, "ωB97M-V": 0.4402, "Hartree–Fock": 0.4416, "MP2": 0.4404, "CCSD(T)": 0.4406, "ZBL": 0.4311, "Kr–C": 0.4299, "Molière": 0.4498}, "formulas'_errors_in_%_of_r²SCAN's_distance": {"ZBL": -2.0, "Kr–C": -2.3, "Molière": 2.2}, "of_the_methods_but_Hartree–Fock": {"spread_in_%_of_r²SCAN's_distance": 0.4, "against_ZBL": "all stop the atoms farther apart"}}, {"energy_eV": 3000, "distance_Å": {"r²SCAN": 0.2775, "LDA": 0.2771, "PBE0": 0.2775, "ωB97M-V": 0.2775, "Hartree–Fock": 0.2779, "MP2": 0.2776, "CCSD(T)": 0.2776, "ZBL": 0.2781, "Kr–C": 0.2758, "Molière": 0.276}, "formulas'_errors_in_%_of_r²SCAN's_distance": {"ZBL": 0.2, "Kr–C": -0.6, "Molière": -0.5}, "of_the_methods_but_Hartree–Fock": {"spread_in_%_of_r²SCAN's_distance": 0.2, "against_ZBL": "all stop the atoms closer together"}}]}, "momentum_transfer_cross_section": {"about": "The classical scattering integral of 1 − cos θ over the impact area, at that energy in the centre-of-mass frame, by our own quadrature. A calculated curve counts only where it's positive, so the pair's attraction is left out. The nuclear stopping is the energy that the moving atom loses to one at rest, integrated over the impact area, and so is that area times half its loss in a head-on collision. It's for the elements' mean masses, and leaves out electronic stopping.", "values": [{"energy_eV": 100, "area_Å²": {"r²SCAN": 3.19, "LDA": 3.14, "PBE0": 3.18, "ωB97M-V": 3.19, "MP2": 3.19, "CCSD(T)": 3.2, "ZBL": 3.05, "Kr–C": 3.0, "Molière": 3.51}, "formulas'_errors_in_%_of_r²SCAN's_area": {"ZBL": -4.4, "Kr–C": -6.0, "Molière": 10.1}, "nuclear_stopping": {"C on Xe": {"energy_in_the_laboratory_eV": 109, "eV_Å²": {"r²SCAN": 53.5, "ZBL": 51.1}}, "Xe on C": {"energy_in_the_laboratory_eV": 1193, "eV_Å²": {"r²SCAN": 584.0, "ZBL": 559.0}}}}, {"energy_eV": 300, "area_Å²": {"r²SCAN": 1.76, "LDA": 1.74, "PBE0": 1.76, "ωB97M-V": 1.76, "MP2": 1.76, "CCSD(T)": 1.77, "ZBL": 1.67, "Kr–C": 1.65, "Molière": 1.96}, "formulas'_errors_in_%_of_r²SCAN's_area": {"ZBL": -5.2, "Kr–C": -6.3, "Molière": 11.2}, "nuclear_stopping": {"C on Xe": {"energy_in_the_laboratory_eV": 327, "eV_Å²": {"r²SCAN": 88.5, "ZBL": 83.8}}, "Xe on C": {"energy_in_the_laboratory_eV": 3579, "eV_Å²": {"r²SCAN": 967.0, "ZBL": 916.0}}}}, {"energy_eV": 1000, "area_Å²": {"r²SCAN": 0.812, "LDA": 0.807, "PBE0": 0.812, "ωB97M-V": 0.813, "MP2": 0.814, "CCSD(T)": 0.815, "ZBL": 0.774, "Kr–C": 0.77, "Molière": 0.877}, "formulas'_errors_in_%_of_r²SCAN's_area": {"ZBL": -4.7, "Kr–C": -5.3, "Molière": 7.9}, "nuclear_stopping": {"C on Xe": {"energy_in_the_laboratory_eV": 1091, "eV_Å²": {"r²SCAN": 136.0, "ZBL": 130.0}}, "Xe on C": {"energy_in_the_laboratory_eV": 11931, "eV_Å²": {"r²SCAN": 1490.0, "ZBL": 1420.0}}}}, {"energy_eV": 3000, "area_Å²": {"r²SCAN": 0.349, "LDA": 0.347, "PBE0": 0.349, "ωB97M-V": 0.349, "MP2": 0.349, "CCSD(T)": 0.349, "ZBL": 0.343, "Kr–C": 0.34, "Molière": 0.357}, "formulas'_errors_in_%_of_r²SCAN's_area": {"ZBL": -1.6, "Kr–C": -2.5, "Molière": 2.3}, "nuclear_stopping": {"C on Xe": {"energy_in_the_laboratory_eV": 3274, "eV_Å²": {"r²SCAN": 175.0, "ZBL": 173.0}}, "Xe on C": {"energy_in_the_laboratory_eV": 35793, "eV_Å²": {"r²SCAN": 1920.0, "ZBL": 1890.0}}}}]}, "electronic_states": {"about": "In r²SCAN. The screening is the energy as a share of the bare nuclei's repulsion. The spin is the excess of electrons with one spin over those with the other, or 2S. Where S² is well over S(S + 1), the determinant mixes several spin states, and its spin needn't be the true ground state's. Other methods' spins are given where their lowest configuration's differs. A dipole is positive if the second atom's end is. The next configuration's energy is over the lowest's, and is given only where one that was run lies within 1 eV. It has to differ in its numbers of σ, π, δ or φ electrons, or of doubly filled orbitals.", "values": [{"distance_Å": 0.15, "screening": 0.34, "electrons": "24 σ, 28 π, 8 δ", "spin": 0, "S²": 0.0, "highest_filled_level_eV": -1.54, "dipole_D": -2.73, "starts_tried": 9}, {"distance_Å": 0.2, "screening": 0.263, "electrons": "24 σ, 28 π, 8 δ", "spin": 0, "S²": 0.0, "highest_filled_level_eV": -4.57, "dipole_D": -2.49, "starts_tried": 6}, {"distance_Å": 0.25, "screening": 0.204, "electrons": "24 σ, 28 π, 8 δ", "spin": 0, "S²": 0.0, "highest_filled_level_eV": -5.16, "dipole_D": -2.71, "starts_tried": 5}, {"distance_Å": 0.3, "screening": 0.161, "electrons": "24 σ, 28 π, 8 δ", "spin": 0, "S²": 0.0, "highest_filled_level_eV": -4.3, "dipole_D": -3.21, "starts_tried": 6}, {"distance_Å": 0.35, "screening": 0.131, "electrons": "24 σ, 28 π, 8 δ", "spin": 0, "S²": 0.0, "highest_filled_level_eV": -2.46, "dipole_D": -4.31, "spin_in_other_methods": {"Hartree–Fock": 2}, "starts_tried": 11}, {"distance_Å": 0.4, "screening": 0.109, "electrons": "25 σ, 27 π, 8 δ", "spin": 2, "S²": 2.01, "highest_filled_level_eV": -3.28, "dipole_D": 2.22, "starts_tried": 16}, {"distance_Å": 0.45, "screening": 0.0909, "electrons": "25 σ, 27 π, 8 δ", "spin": 2, "S²": 2.0, "highest_filled_level_eV": -2.13, "dipole_D": 2.59, "starts_tried": 18}, {"distance_Å": 0.5, "screening": 0.0757, "electrons": "25 σ, 27 π, 8 δ", "spin": 2, "S²": 2.01, "highest_filled_level_eV": -1.76, "dipole_D": 3.02, "next_configuration_eV": 0.85, "starts_tried": 18}, {"distance_Å": 0.6, "screening": 0.0527, "electrons": "24 σ, 28 π, 8 δ", "spin": 0, "S²": 0.0, "highest_filled_level_eV": -2.11, "dipole_D": -1.79, "spin_in_other_methods": {"Hartree–Fock": 2}, "next_configuration_eV": 0.27, "starts_tried": 17}, {"distance_Å": 0.7, "screening": 0.0375, "electrons": "24 σ, 28 π, 8 δ", "spin": 0, "S²": 0.0, "highest_filled_level_eV": -2.98, "dipole_D": -2.03, "starts_tried": 11}, {"distance_Å": 0.8, "screening": 0.0278, "electrons": "24 σ, 28 π, 8 δ", "spin": 0, "S²": 0.0, "highest_filled_level_eV": -3.47, "dipole_D": -2.11, "next_configuration_eV": 0.27, "starts_tried": 12}, {"distance_Å": 0.9, "screening": 0.0208, "electrons": "25 σ, 27 π, 8 δ", "spin": 2, "S²": 2.01, "highest_filled_level_eV": -3.42, "dipole_D": -0.83, "next_configuration_eV": 0.35, "starts_tried": 14}, {"distance_Å": 1.0, "screening": 0.0153, "electrons": "26 σ, 26 π, 8 δ", "spin": 2, "S²": 2.01, "highest_filled_level_eV": -4.21, "dipole_D": 2.19, "next_configuration_eV": 0.79, "starts_tried": 11}, {"distance_Å": 1.1, "screening": 0.011, "electrons": "26 σ, 26 π, 8 δ", "spin": 2, "S²": 2.01, "highest_filled_level_eV": -4.72, "dipole_D": 3.06, "starts_tried": 10}, {"distance_Å": 1.2, "screening": 0.00771, "electrons": "26 σ, 26 π, 8 δ", "spin": 2, "S²": 2.01, "highest_filled_level_eV": -4.87, "dipole_D": 3.63, "starts_tried": 10}, {"distance_Å": 1.3, "screening": 0.00532, "electrons": "26 σ, 26 π, 8 δ", "spin": 2, "S²": 2.02, "highest_filled_level_eV": -4.87, "dipole_D": 3.99, "starts_tried": 10}, {"distance_Å": 1.4, "screening": 0.00361, "electrons": "26 σ, 26 π, 8 δ", "spin": 2, "S²": 2.02, "highest_filled_level_eV": -4.89, "dipole_D": 4.19, "starts_tried": 10}, {"distance_Å": 1.5, "screening": 0.00242, "electrons": "26 σ, 26 π, 8 δ", "spin": 2, "S²": 2.02, "highest_filled_level_eV": -4.91, "dipole_D": 4.24, "starts_tried": 10}, {"distance_Å": 1.6, "screening": 0.00158, "electrons": "26 σ, 26 π, 8 δ", "spin": 2, "S²": 2.02, "highest_filled_level_eV": -4.94, "dipole_D": 4.18, "starts_tried": 9}, {"distance_Å": 1.8, "screening": 0.000607, "electrons": "26 σ, 26 π, 8 δ", "spin": 2, "S²": 2.01, "highest_filled_level_eV": -5.04, "dipole_D": 3.87, "starts_tried": 10}, {"distance_Å": 2.0, "screening": 0.000144, "electrons": "26 σ, 26 π, 8 δ", "spin": 2, "S²": 2.01, "highest_filled_level_eV": -5.19, "dipole_D": 3.44, "starts_tried": 10}, {"distance_Å": 2.2, "screening": -6.73e-05, "electrons": "26 σ, 26 π, 8 δ", "spin": 2, "S²": 2.01, "highest_filled_level_eV": -5.38, "dipole_D": 2.96, "starts_tried": 10}, {"distance_Å": 2.4, "screening": -0.000147, "electrons": "26 σ, 26 π, 8 δ", "spin": 2, "S²": 2.01, "highest_filled_level_eV": -5.57, "dipole_D": 2.49, "starts_tried": 10}]}, "convergence_with_the_basis": [{"distance_Å": 0.3, "r²SCAN_eV": {"double_zeta": 2518.2, "triple_zeta": 2505.3, "quadruple_zeta": 2503.8}, "triple_over_quadruple_in_%": 0.1}, {"distance_Å": 0.7, "r²SCAN_eV": {"double_zeta": 253.8, "triple_zeta": 250.1, "quadruple_zeta": 249.7}, "triple_over_quadruple_in_%": 0.2}, {"distance_Å": 1.2, "r²SCAN_eV": {"double_zeta": 30.68, "triple_zeta": 29.98, "quadruple_zeta": 29.88}, "triple_over_quadruple_in_%": 0.3}, {"distance_Å": 1.6, "r²SCAN_eV": {"double_zeta": 4.789, "triple_zeta": 4.62, "quadruple_zeta": 4.59}, "triple_over_quadruple_in_%": 0.6}], "against_VASP": {"about": "How close VASP's PAW files can come. These are other runs than those above: r²SCAN without spin and with Fermi smearing of 0.3 eV, for the pair and its atoms, so that both codes treat spin and occupations alike. The values are free energies. VASP had its PBE-made files, a cubic box of 11 Å and the stated cutoff. Its error is against PySCF with all electrons, and includes those of its frozen cores, its overlapping spheres, its cutoff and its box, and that of PySCF's basis. The box's reached 3.5% in tests with Cs, at 3 eV. VASP's error is given as a percentage only where the all-electron repulsion is over 3 eV. A null is a run that didn't converge or finish, as VASP's may not where its spheres overlap far.", "values": [{"distance_Å": 0.7, "all_electrons_eV": 249.0, "VASP_eV": {"C and Xe at 400 eV": 252.5, "C_h_GW and Xe_sv_GW at 900 eV": 237.8}, "error_in_%": {"C and Xe at 400 eV": 1.4, "C_h_GW and Xe_sv_GW at 900 eV": -4.5}}, {"distance_Å": 0.8, "all_electrons_eV": 160.6, "VASP_eV": {"C and Xe at 400 eV": 175.9, "C_h_GW and Xe_sv_GW at 900 eV": 157.5}, "error_in_%": {"C and Xe at 400 eV": 9.6, "C_h_GW and Xe_sv_GW at 900 eV": -1.9}}, {"distance_Å": 0.9, "all_electrons_eV": 107.0, "VASP_eV": {"C and Xe at 400 eV": 120.1, "C_h_GW and Xe_sv_GW at 900 eV": 106.9}, "error_in_%": {"C and Xe at 400 eV": 12.3, "C_h_GW and Xe_sv_GW at 900 eV": -0.1}}, {"distance_Å": 1.0, "all_electrons_eV": 70.8, "VASP_eV": {"C and Xe at 400 eV": 80.26, "C_h_GW and Xe_sv_GW at 900 eV": 71.19}, "error_in_%": {"C and Xe at 400 eV": 13.4, "C_h_GW and Xe_sv_GW at 900 eV": 0.6}}, {"distance_Å": 1.1, "all_electrons_eV": 45.9, "VASP_eV": {"C and Xe at 400 eV": 52.54, "C_h_GW and Xe_sv_GW at 900 eV": 46.09}, "error_in_%": {"C and Xe at 400 eV": 14.5, "C_h_GW and Xe_sv_GW at 900 eV": 0.4}}, {"distance_Å": 1.2, "all_electrons_eV": 29.27, "VASP_eV": {"C and Xe at 400 eV": 33.8, "C_h_GW and Xe_sv_GW at 900 eV": 29.34}, "error_in_%": {"C and Xe at 400 eV": 15.5, "C_h_GW and Xe_sv_GW at 900 eV": 0.2}}, {"distance_Å": 1.3, "all_electrons_eV": 18.42, "VASP_eV": {"C and Xe at 400 eV": 21.45, "C_h_GW and Xe_sv_GW at 900 eV": 18.43}, "error_in_%": {"C and Xe at 400 eV": 16.5, "C_h_GW and Xe_sv_GW at 900 eV": 0.1}}, {"distance_Å": 1.4, "all_electrons_eV": 11.43, "VASP_eV": {"C and Xe at 400 eV": 13.46, "C_h_GW and Xe_sv_GW at 900 eV": 11.43}, "error_in_%": {"C and Xe at 400 eV": 17.8, "C_h_GW and Xe_sv_GW at 900 eV": 0.0}}, {"distance_Å": 1.5, "all_electrons_eV": 6.971, "VASP_eV": {"C and Xe at 400 eV": 8.35, "C_h_GW and Xe_sv_GW at 900 eV": 6.959}, "error_in_%": {"C and Xe at 400 eV": 19.8, "C_h_GW and Xe_sv_GW at 900 eV": -0.2}}, {"distance_Å": 1.6, "all_electrons_eV": 4.141, "VASP_eV": {"C and Xe at 400 eV": 5.093, "C_h_GW and Xe_sv_GW at 900 eV": 4.125}, "error_in_%": {"C and Xe at 400 eV": 23.0, "C_h_GW and Xe_sv_GW at 900 eV": -0.4}}, {"distance_Å": 1.8, "all_electrons_eV": 1.244, "VASP_eV": {"C and Xe at 400 eV": 1.705, "C_h_GW and Xe_sv_GW at 900 eV": 1.228}}, {"distance_Å": 2.0, "all_electrons_eV": 0.155, "VASP_eV": {"C and Xe at 400 eV": 0.375, "C_h_GW and Xe_sv_GW at 900 eV": 0.141}}]}, "run_times": ["a free atom's levels in PySCF, in r²SCAN and then Hartree–Fock, to choose its frozen core, 2 runs (1 atoms): 2 to 4 s each on 16 vCPUs (AMD EPYC).", "all-electron runs of a free atom in PySCF: a search of its configurations in r²SCAN, and then LDA, PBE0, ωB97M-V, Hartree–Fock, MP2 and CCSD(T), 2 runs (1 atoms): 6 to 53 s each on 16 vCPUs (AMD EPYC).", "all-electron runs of the pair at each distance in PySCF: a search of its configurations in r²SCAN, and then LDA, PBE0, ωB97M-V, Hartree–Fock, MP2 and CCSD(T) (2 atoms): 1,871 s on 32 vCPUs (AMD EPYC).", "a search of the pair's configurations, in all-electron Hartree–Fock in PySCF (2 atoms): 274 s on 16 vCPUs (AMD EPYC).", "all-electron r²SCAN single points without spin in PySCF, of the pair and its atoms (2 atoms): 49 s on 16 vCPUs (AMD EPYC)."]}